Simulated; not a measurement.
{"formula": "Nb2MnRh9", "space_group": "P4/mmm", "property": "plasma frequency and Fermi velocity", "method": {"name": "r²SCAN", "program": "The DFT code and BoltzTraP2 26.3.1", "known_error": "In our tests on 28 metals, its plasma frequencies missed the measured ones by 13% in the median and were mostly too high, most of all in the magnets Fe and FeSn, at 1.7 and 2.6 times the measured."}, "notes": ["BoltzTraP2 interpolated the bands from 767 irreducible k-points. The sums over the Fermi surface are at 300 K, without spin–orbit coupling. The plasma frequency is Drude's, unscreened. All electrons are taken to have one mean free path λ, which isn't calculated. Correlations that make electrons heavier are left out.", "These are the figures of the magnetic order that is given, and can change much with that order.", "The remaining notes are on the crystal's structure and ground state.", "r²SCAN can give a metal moments that are too large, or that the real one lacks, and can choose the wrong order."], "caution": "The crystal's structure or ground state is in some doubt; see the notes after the results.", "structure": {"cell": {"a": 3.852, "c": 11.522}, "sites": [["Nb", "2g", 0, 0, 0.3289], ["Mn", "1a", 0, 0, 0], ["Rh", "1c", 0.5, 0.5, 0], ["Rh", "2e", 0, 0.5, 0.5], ["Rh", "2h", 0.5, 0.5, 0.3334], ["Rh", "4i", 0, 0.5, 0.1661]], "relaxed_in": "r²SCAN", "starting_structure": "a calculated one from the Alexandria database"}, "values": {"plasma_frequency_eV": 4.89, "rms_fermi_velocity_1e5_m_per_s": 4.17, "resistivity_times_mean_free_path_1e-16_ohm_m2": 9.58, "lowest_plasma_frequency_eV": 4.13, "highest_plasma_frequency_eV": 5.22, "resistivity_times_mean_free_path_along_best_axis_1e-16_ohm_m2": 8.38, "resistivity_times_mean_free_path_along_worst_axis_1e-16_ohm_m2": 13.4, "spin_polarisation_of_current_percent": -12}, "ground_state": {"method": "r²SCAN", "program": "dft", "energy_above_hull_meV_per_atom": 4, "magnetic_order": "ferromagnetic", "kind_of_order_is_decided_in_this_method": false}, "notes_on_the_results": {"notes": ["The plasma frequency is 5.22 eV in the ab plane and 4.13 along c, with a root mean square of 4.89.", "The resistivity times λ is 8.38 × 10⁻¹⁶ Ω m² in the ab plane and 13.4 along c, with a harmonic mean of 9.58.", "The mean plasma frequency is 3.24 eV for the majority spin and 3.66 eV for the minority spin, which add in squares. In these sums the two spins have 0.47 and 0.28 states per eV and atom, with root-mean-square velocities of 3.50 and 5.11 × 10⁵ m/s. With one relaxation time, the current's spin polarisation is 12%, in favour of the minority spin.", "The remaining notes are on the crystal's structure and ground state.", "The magnetic order is undecided, since the lowest states are too close to rank with confidence."]}, "run_times": {"this_property": ["r²SCAN single point with band energies, 9 runs (12 atoms, 1,024 k-points, spin-polarised): from 22 s (bands at 256 k-points) to 52 s (bands at 320 k-points) on 16 vCPUs (AMD EPYC), summing to 5.5 min.", "BoltzTraP2, band interpolation and Boltzmann transport, 4 runs (12 atoms, 29 bands): from 7 s (56 irreducible k-points) to 23 s (767 irreducible k-points) on 4 vCPUs (Intel Xeon), summing to 57 s.", "Together these used 92 vCPU-minutes."]}}